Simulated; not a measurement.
{"formula": "KHoW2O8", "space_group": "C2/c", "property": "refractive index and optical absorption", "method": {"name": "r²SCAN by independent particles, moved to HSE06's gap, without excitons, local fields, phonons or spin–orbit coupling", "program": "our DFT code"}, "notes": ["If p, d or f levels of W form a band edge, spin–orbit coupling mixes them, which can brighten a weak or forbidden transition, though not one that parity forbids, and can shrink the spread between polarisations. The 4f electrons of Ho are held in the core, so every transition from or to them is missing, and the real crystal can absorb light below these onsets.", "Spin–orbit coupling, which is left out, narrows the band gap by an estimated 0.05 eV, but hardly changes the least direct one.", "The onsets share the error of HSE06's gap. In our tests on 35 oxides of early transition metals to which it gave over 4 eV, HSE06's gap was always wider than the measured one, mostly an edge of absorption, by 1.0 eV on average.", "Coordinates of k are in the reciprocal axes of the conventional cell.", "The remaining notes are on the crystal's structure and ground state.", "Ho is calculated as trivalent, with its 4f electrons held in the core, so their moment and levels are left out. Its PAW file is pslibrary's, regenerated with an added f projector that was set by agreement with VASP.", "The gap in r²SCAN is usually too narrow, but the 4f levels that are left out, above all Pr's and Tb's, can really lie inside a wide gap, and make the real one narrower still.", "The ground state's values with spin–orbit coupling are our DFT code's without it, plus the changes that VASP finds in r²SCAN, since our DFT code can't add it with our PAW files that hold 4f electrons in the core."], "values": {"refractive_index_at_long_wavelengths": 2.06, "electronic_permittivity": 4.23, "refractive_index_at_589_nm": 2.11, "refractive_index_at_589_nm_by_polarisation": {"at 65° from c": 2.07, "at 24° from a": 2.12, "along b": 2.12}, "birefringence_at_long_wavelengths": 0.048, "birefringence_at_589_nm": 0.051, "abbe_number": 31, "onset_of_direct_absorption_at_1_per_μm_eV": 5.3, "onset_above_band_gap_eV": 0.15, "onset_of_direct_absorption_at_10_per_μm_eV": 5.42, "direct_absorption_at_589_nm_per_μm": 0, "efficiency_of_an_ideal_solar_cell_0.5_μm_thick_by_direct_absorption_percent": 0.0}, "structure": {"cell": {"a": 10.626, "b": 10.318, "c": 7.532, "beta": 130.8}, "sites": [["K", "4e", 0, 0.2006, 0.25], ["Ho", "4e", 0, 0.7721, 0.25], ["W", "8f", 0.1971, 0.5005, 0.7362], ["O", "8f", 0.0235, 0.3914, 0.9701], ["O", "8f", 0.1252, 0.0816, 0.6883], ["O", "8f", 0.1916, 0.4238, 0.444], ["O", "8f", 0.2248, 0.1579, 0.1243]], "relaxed_in": "r²SCAN", "starting_structure": "a calculated one from the Materials Project"}, "ground_state": {"method": "r²SCAN", "program": "our DFT code", "energy_above_hull_meV_per_atom": 0, "magnetic_order_without_4f_moments": "none"}, "notes_on_the_results": {"notes": ["Every transition is moved up by 1.06 eV, which makes the least direct gap 5.17 eV, as in HSE06. The band gap in HSE06 is 5.15 eV, and without phonons nothing is absorbed between the two.", "The transition across r²SCAN's least direct gap, at a point near k = (0, 0.55, 0), is forbidden or nearly so: its Kane energy 2|p|²/m is under 0.01 eV. The first transition at that point whose mean Kane energy is 1 eV or more lies 1.03 eV higher.", "Some polarisation reaches 1 per μm at 5.29 eV, and at 5.39 eV all of them do, a spread of 0.10 eV. The first polarisation lies along b and the last at 11° from c, 90° apart.", "Up to 12 eV, the mean ε₂, smoothed, has peaks of 7.8 at 6.3 eV and 5.2 at 10.8 eV."], "on_the_method": {"known_error": "We have no test with 4f electrons held in the core, and in our tests on 54 other crystals with direct gaps over 1.2 eV, it missed the refractive index measured below the gap by 3% on average."}}, "run_times": {"this_property": ["Our DFT code, HSE06 single point with band energies (24 atoms, 16 k-points, bands at 3 k-points): 65 s on 16 vCPUs (AMD EPYC).", "Our DFT code, r²SCAN single point with independent-particle optics, 2 runs (24 atoms, 60 k-points): 36 s (1 k-point for the optics, 71 empty bands) and 11 min (99 empty bands) on 4 vCPUs (AMD EPYC).", "Together these used 62 vCPU-minutes."]}}